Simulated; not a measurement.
{"formula": "C23H34O3", "space_group": "P1", "property": "effective masses", "method": {"name": "r²SCAN+rVV10 without spin–orbit coupling or phonons, as the bare bands' conductivity masses, averaged over each edge's carriers at 300 K", "program": "The DFT code and BoltzTraP2 26.3.1"}, "notes": ["A carrier's mass is the harmonic mean over directions.", "The distance to the next band is the least at one k-point, among the states within 0.1 eV of the edge.", "A density-of-states mass gives the effective density of states at 300 K, and can lie under the conductivity mass where a band isn't parabolic.", "Values are capped at 50 mₑ. A heavier mass is only rough, and the interpolation's noise can make it far too light.", "Coordinates of k are in the reciprocal axes of the conventional cell.", "The remaining notes are on the crystal's structure and ground state.", "In a crystal of molecules, the gap in r²SCAN+rVV10 was typically 35 to 45% narrower than by G₀W₀ in our tests."], "structure": {"cell": {"a": 6.121, "b": 7.938, "c": 10.717, "alpha": 73.05, "beta": 81.6, "gamma": 70.25}, "sites": [["C", "1a", 0, 0, 0], ["C", "1a", 0.0031, 0.3289, 0.6705], ["C", "1a", 0.1944, 0.349, 0.597], ["C", "1a", 0.2496, 0.085, 0.4879], ["C", "1a", 0.2835, 0.5135, 0.5616], ["C", "1a", 0.3253, 0.434, 0.9353], ["C", "1a", 0.3567, 0.2026, 0.5342], ["C", "1a", 0.4291, 0.9706, 0.4041], ["C", "1a", 0.4512, 0.3235, 0.4133], ["C", "1a", 0.4946, 0.4684, 0.4653], ["C", "1a", 0.4972, 0.5323, 0.8656], ["C", "1a", 0.5428, 0.0804, 0.6336], ["C", "1a", 0.5434, 0.0862, 0.2892], ["C", "1a", 0.5927, 0.8962, 0.1301], ["C", "1a", 0.6408, 0.2132, 0.3337], ["C", "1a", 0.7251, 0.967, 0.2059], ["C", "1a", 0.7254, 0.3429, 0.2163], ["C", "1a", 0.7393, 0.8099, 0.0235], ["C", "1a", 0.8436, 0.4689, 0.7313], ["C", "1a", 0.8515, 0.9436, 0.9275], ["C", "1a", 0.8576, 0.2485, 0.1142], ["C", "1a", 0.8604, 0.0823, 0.1078], ["C", "1a", 0.9018, 0.8019, 0.2923], ["H", "1a", 0.0456, 0.7318, 0.2336], ["H", "1a", 0.0782, 0.0987, 0.9316], ["H", "1a", 0.1437, 0.8748, 0.0388], ["H", "1a", 0.1012, 0.1782, 0.4297], ["H", "1a", 0.1459, 0.6379, 0.5169], ["H", "1a", 0.1833, -0.0072, 0.5704], ["H", "1a", 0.1938, 0.5227, 0.9886], ["H", "1a", 0.2376, 0.4048, 0.8662], ["H", "1a", 0.3236, 0.5412, 0.6482], ["H", "1a", 0.303, 0.398, 0.3496], ["H", "1a", 0.3435, 0.8964, 0.3662], ["H", "1a", 0.4128, 0.3042, 1.0037], ["H", "1a", 0.4145, 0.6651, 0.7981], ["H", "1a", 0.4042, 0.18, 0.2237], ["H", "1a", 0.463, -0.0011, 0.7164], ["H", "1a", 0.4454, 1.0128, 0.0856], ["H", "1a", 0.5042, 0.5909, 0.3883], ["H", "1a", 0.5624, 0.8644, 0.4671], ["H", "1a", 0.5176, 0.7958, 0.1991], ["H", "1a", 0.5911, 0.5567, 0.9341], ["H", "1a", 0.5747, 0.4593, 0.1733], ["H", "1a", 0.6133, 0.1641, 0.6711], ["H", "1a", 0.687, 0.9841, 0.5921], ["H", "1a", 0.658, 0.4115, 0.5148], ["H", "1a", 0.6287, 0.7735, 0.971], ["H", "1a", 0.7128, 0.0686, 0.8824], ["H", "1a", 0.7885, 0.1278, 0.3946], ["H", "1a", 0.8226, 0.6987, 0.3528], ["H", "1a", 0.8323, 0.4075, 0.2485], ["H", "1a", 0.875, 0.6815, 0.0656], ["H", "1a", 0.9223, 0.7968, 0.7982], ["H", "1a", 0.9561, 0.3228, 0.0389], ["H", "1a", 0.9611, 0.2014, 0.6877], ["H", "1a", 0.9761, 0.8504, 0.3565], ["O", "1a", -0.0026, 0.866, 0.8289], ["O", "1a", 0.664, 0.4116, 0.7942], ["O", "1a", 0.8619, 0.6187, 0.7287]], "relaxed_in": "r²SCAN+rVV10", "starting_structure": "a measured one from the Crystallography Open Database"}, "values": {"electron_mass_mₑ": 22, "electron_masses_by_direction_mₑ": {"along [1−10]": 7.8, "at 23° from [110]": "over 50", "at 11° from c": "over 50"}, "electron_density_of_states_mass_mₑ": 15, "effective_density_of_conduction_states_at_300_K_per_cm3": 1.4e+21, "conduction_bottom_at": "zone-boundary point k = (0, 0.5, 0)", "distance_to_the_next_conduction_band_eV": 1.07, "hole_mass_mₑ": "over 50", "hole_masses_by_direction_mₑ": {"at 8° from b": 32, "at 10° from the normal to the bc plane": "over 50", "at 2° from the normal to the ab plane": "over 50"}, "hole_density_of_states_mass_mₑ": 17, "effective_density_of_valence_states_at_300_K_per_cm3": 1.8e+21, "valence_top_at": "Γ", "distance_to_the_next_valence_band_eV": 0.34}, "ground_state": {"method": "r²SCAN+rVV10", "program": "dft", "energy_above_hull_meV_per_atom": 109, "magnetic_order": "none"}, "notes_on_the_results": {"notes": ["Electrons, whose edge lies at the zone-boundary point k = (0, 0.5, 0): 7.82 mₑ along [1−10], 280 at 23° from [110] and 480 at 11° from c, with a harmonic mean of 22.5. Their density-of-states mass, with all bands and valleys, is 14.7 mₑ. At the edge's own wavevector, the next band lies 1.61 eV higher. Among the states within 0.1 eV of the edge, that vertical distance falls to about 1.07 eV.", "Holes, whose edge lies at Γ: 31.6 mₑ at 8° from b, 180 at 10° from the normal to the bc plane and 1100 at 2° from the normal to the ab plane, with a harmonic mean of 79. Their density-of-states mass, with all bands and valleys, is 17.3 mₑ. At the edge's own wavevector, the next band lies 0.37 eV lower. Among the states within 0.1 eV of the edge, that vertical distance falls to about 0.34 eV.", "The remaining notes are on the crystal's structure and ground state.", "Its volume ends 7% smaller than in the measured structure from which it began. The calculation leaves out thermal and zero-point expansion."], "on_the_method": {"known_error": "We have no test on crystals of molecules or on bands as narrow as its electrons' and holes', whose masses depend strongly on the functional, and whose real carriers often hop as small polarons."}}, "run_times": {"this_property": ["r²SCAN+rVV10 single point with band energies, 5 runs (60 atoms, 24 k-points): from 11 s (bands at 1 k-point) to 68 s (bands at 320 k-points) on 16 vCPUs (AMD EPYC), summing to 3.4 min.", "BoltzTraP2, band interpolation and Boltzmann transport (60 atoms, 4 bands, 78 irreducible k-points): 3 s on 4 vCPUs (AMD EPYC).", "Together these used 54 vCPU-minutes."]}}